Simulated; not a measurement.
{"formula": "La5Pt5Au2", "space_group": "C2/m", "property": "plasma frequency and Fermi velocity", "method": {"name": "r²SCAN", "program": "The DFT code and BoltzTraP2 26.3.1", "known_error": "In our tests on 28 metals, its plasma frequencies missed the measured ones by 13% in the median and were mostly too high, most of all in the magnets Fe and FeSn, at 1.7 and 2.6 times the measured."}, "notes": ["BoltzTraP2 interpolated the bands from 1440 irreducible k-points. The sums over the Fermi surface are at 300 K, without spin–orbit coupling. The plasma frequency is Drude's, unscreened. All electrons are taken to have one mean free path λ, which isn't calculated. Correlations that make electrons heavier are left out."], "values": {"plasma_frequency_eV": 2.8, "rms_fermi_velocity_1e5_m_per_s": 3.64, "resistivity_times_mean_free_path_1e-16_ohm_m2": 24.7, "lowest_plasma_frequency_eV": 2.31, "highest_plasma_frequency_eV": 3.06, "resistivity_times_mean_free_path_along_best_axis_1e-16_ohm_m2": 21.6, "resistivity_times_mean_free_path_along_worst_axis_1e-16_ohm_m2": 34.2}, "structure": {"cell": {"a": 15.59, "b": 4.13, "c": 11.407, "beta": 126.38}, "sites": [["La", "2a", 0, 0, 0], ["La", "4i", 0.1013, 0, 0.4224], ["La", "4i", 0.1916, 0, 0.8249], ["Pt", "2d", 0, 0.5, 0.5], ["Pt", "4i", 0.2836, 0, 0.3439], ["Pt", "4i", 0.4186, 0, 0.1183], ["Au", "4i", 0.3617, 0, 0.7474]], "relaxed_in": "r²SCAN", "starting_structure": "a calculated one from the Alexandria database"}, "ground_state": {"method": "r²SCAN", "program": "dft", "energy_above_hull_meV_per_atom": 46, "magnetic_order": "none"}, "notes_on_the_results": {"notes": ["The plasma frequency is 3.06 eV along b, 2.97 at 8° from the normal to the bc plane and 2.31 at 8° from c, with a root mean square of 2.80. On their own k-mesh, these sums have 0.56 states per eV and atom at the Fermi level.", "The resistivity times λ is 21.6 × 10⁻¹⁶ Ω m² at 11° from the normal to the bc plane, 21.8 along b and 34.2 at 11° from c, with a harmonic mean of 24.7."]}, "run_times": {"this_property": ["r²SCAN single point with band energies, 8 runs (12 atoms, 180 k-points): from 25 s (bands at 320 k-points) to 82 s (bands at 720 k-points) on 16 vCPUs, summing to 7.4 min.", "BoltzTraP2, band interpolation and Boltzmann transport, 4 runs (12 atoms): from 3 s (6 bands, 85 irreducible k-points) to 10 s (7 bands, 1,440 irreducible k-points) on 4 vCPUs (AMD EPYC), summing to 20 s.", "Together these used 2.0 vCPU-hours."]}}